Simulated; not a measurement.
{"formula": "ScMgPt5Si2", "space_group": "P4/mmm", "property": "plasma frequency and Fermi velocity", "method": {"name": "r²SCAN", "program": "The DFT code and BoltzTraP2 26.3.1", "known_error": "In our tests on 28 metals, its plasma frequencies missed the measured ones by 13% in the median and were mostly too high, most of all in the magnets Fe and FeSn, at 1.7 and 2.6 times the measured."}, "notes": ["BoltzTraP2 interpolated the bands from 147 irreducible k-points. The sums over the Fermi surface are at 300 K, without spin–orbit coupling. The plasma frequency is Drude's, unscreened. All electrons are taken to have one mean free path λ, which isn't calculated. Correlations that make electrons heavier are left out."], "values": {"plasma_frequency_eV": 3.38, "rms_fermi_velocity_1e5_m_per_s": 3.97, "resistivity_times_mean_free_path_1e-16_ohm_m2": 19.5, "lowest_plasma_frequency_eV": 3.12, "highest_plasma_frequency_eV": 3.5, "resistivity_times_mean_free_path_along_best_axis_1e-16_ohm_m2": 18.1, "resistivity_times_mean_free_path_along_worst_axis_1e-16_ohm_m2": 23.3}, "structure": {"cell": {"a": 4.015, "c": 8.793}, "sites": [["Sc", "1a", 0, 0, 0], ["Mg", "1b", 0, 0, 0.5], ["Pt", "1d", 0.5, 0.5, 0.5], ["Pt", "4i", 0, 0.5, 0.2696], ["Si", "2h", 0.5, 0.5, 0.1297]], "relaxed_in": "r²SCAN", "starting_structure": "a calculated one from the Alexandria database"}, "ground_state": {"method": "r²SCAN", "program": "dft", "energy_above_hull_meV_per_atom": 76, "magnetic_order": "none"}, "notes_on_the_results": {"notes": ["The plasma frequency is 3.50 eV in the ab plane and 3.12 along c, with a root mean square of 3.38. On their own k-mesh, these sums have 0.44 states per eV and atom at the Fermi level.", "The resistivity times λ is 18.1 × 10⁻¹⁶ Ω m² in the ab plane and 23.3 along c, with a harmonic mean of 19.5."]}, "run_times": {"this_property": ["r²SCAN single point with band energies, 2 runs (9 atoms, 294 k-points): 14 s (bands at 65 k-points) and 18 s (bands at 147 k-points) on 4 vCPUs (AMD EPYC).", "r²SCAN single point with band energies (9 atoms, 294 k-points, bands at 320 k-points): 12 s on 16 vCPUs (AMD EPYC).", "BoltzTraP2, band interpolation and Boltzmann transport, 2 runs (9 atoms, 7 bands): 5 s (65 irreducible k-points) and 6 s (147 irreducible k-points) on 4 vCPUs (Intel Xeon).", "Together these used 6.1 vCPU-minutes."]}}